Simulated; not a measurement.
{"formula": "VPt6Sb", "space_group": "P4/mmm", "property": "Bader charges", "method": {"name": "r²SCAN, with Bader's analysis of the density", "program": "our DFT code", "known_error": "In our tests on over 100 crystals, our DFT code's and VASP's mean charges of an element differed by 0.01 e in the median, and by about 0.3 e at most, in perchlorates, where our DFT code's match a calculation with all the electrons."}, "notes": ["A Bader charge is not an oxidation state: in a salt it's usually smaller, and in an alloy it also counts how the atoms share the space.", "Our own script averages the atoms' charges, and gives any maximum of the density on a bond between two like atoms of a non-metal or metalloid to those atoms.", "Electrons between the atoms, as in an electride, count as an atom's unless the density has a maximum there.", "The values leave out spin–orbit coupling.", "The remaining notes are on the crystal's structure and ground state.", "r²SCAN can give a metal moments that are too large, or that the real one lacks, and can choose the wrong order."], "structure": {"cell": {"a": 3.965, "c": 8.019}, "sites": [["V", "1a", 0, 0, 0], ["Pt", "1c", 0.5, 0.5, 0], ["Pt", "1d", 0.5, 0.5, 0.5], ["Pt", "4i", 0, 0.5, 0.2377], ["Sb", "1b", 0, 0, 0.5]], "relaxed_in": "r²SCAN", "starting_structure": "a calculated one from the Alexandria database"}, "values": {"mean_charges_e": {"V": 1.42, "Pt": -0.4, "Sb": 0.99}, "mean_basin_volumes_Å3": {"V": 9.3, "Pt": 16.9, "Sb": 15.2}}, "ground_state": {"method": "r²SCAN", "program": "our DFT code", "energy_above_hull_meV_per_atom": 72, "magnetic_order": "ferromagnetic"}, "run_times": {"this_property": ["Our DFT code, r²SCAN single point with Bader charges (8 atoms, 726 k-points, spin-polarised): 3.3 min on 4 vCPUs (Intel Xeon)."]}}